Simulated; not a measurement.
{"material": "amorphous Al₅₀Si₂₄Zr₂₀Y₆ oxynitride with 31% N", "family": "silicate glasses and oxynitrides", "design": {"base": "Al", "second": "Si", "second_percent": 24, "third": "Y", "third_percent": 6, "fourth": "Zr", "fourth_percent": 20, "nitrogen": 31}, "nominal_atomic_percent": {"Al": 20.09, "N": 18.55, "O": 41.28, "Si": 9.64, "Y": 2.41, "Zr": 8.03}, "method": "One cell of this glass, which learned potentials quenched from the melt and DFT then relaxed. One cell's values scatter about the glass's. Springs kept the hot anions from pairing. So fast a quench leaves more disorder than a real glass has, and the composition may really crystallise or unmix. VASP then calculated the cells in r²SCAN+rVV10 at one k-point, without spin. A cell counts as relaxed if no force is over 0.15 eV/Å. A learned potential proposes how the ions follow a strain or a field, and directions in which it slides are pinned. That can leave one cell's modulus a fifth too high. The moduli are Voigt's averages, an upper bound. Neighbours are counted within 1.32 times the cation's usual distance to its three nearest anions, and their means are over the cations. The mean bond length averages each kind of bond's median. The formation energy is from the elements' crystals and molecules, whose runs had their own cutoff and k-meshes, with no correction. The electrons' responses are plain r²SCAN's. The spectrum is of independent electrons on a finer mesh, with the empty bands raised by HSE06's shift. Tauc's line is fitted where α is 30,000 to 200,000 per cm, and no gap is given where it ends well below the cells' lowest transitions. The index is at 633 nm, from ε∞ in a finite field, with that spectrum's dispersion.", "check_against_measurements": {"summary": "Against measurements on dense films and bulk glasses of oxides and oxynitrides, this method's mean error, and its root-mean-square error in a change, were: density 1% low and 5% (45 cases); Young's modulus 18% low and 21% (29 cases); index 1% high and 3% (34 cases); dielectric constant κ 3% low and 37% (76 cases); Tauc gap 13% low and 23% (31 cases, and 1 with no value). Over amorphous materials of all sorts, they were 1% high and 2% for 50 bond lengths, and 1% high and 13% for 53 coordination numbers. No formation energy or thermal conductivity was compared.", "properties": {"density": {"bar": "met", "least_change_taken_as_resolved": "12%"}, "Young's modulus": {"bar": "missed, with an error in a change of 21% (23% among films), against a bar of 11% and 64% for predicting no change", "least_change_taken_as_resolved": "26%"}, "refractive index": {"bar": "missed, with an error in a change of 4.1% among films, against a bar of 3.5% and 19% for predicting no change", "least_change_taken_as_resolved": "7%"}, "dielectric constant κ": {"bar": "missed, with an error in a change of 37% (45% among films), against a bar of 15% and 90% for predicting no change", "least_change_taken_as_resolved": "57%"}, "Tauc gap": {"bar": "missed, with an error in a change of 23%, against a bar of 9% and 39% for predicting no change", "least_change_taken_as_resolved": "26%"}, "mean bond length": {"bar": "missed, with an error in a change of 2.7% among films, against a bar of 2% and 22% for predicting no change", "least_change_taken_as_resolved": "4%"}, "mean coordination number": {"bar": "missed, with an error in a change of 13% (15% among films), against a bar of 10% and 69% for predicting no change", "least_change_taken_as_resolved": "17%"}}}, "atoms_in_the_cell": {"Al": 20, "N": 18, "O": 40, "Si": 9, "Y": 2, "Zr": 8}, "density_g_per_cm3": 3.848, "youngs_modulus_gpa": 148.52, "mean_coordination": 4.744, "mean_bond_length_angstrom": 1.932, "formation_energy_ev_per_atom": -2.648, "static_dielectric_constant": 13.52, "refractive_index": 1.972, "tauc_gap_ev": 4.36, "bulk_modulus_gpa": 104.104, "shear_modulus_gpa": 58.832, "electronic_dielectric_constant": 3.77, "hse06_gap_between_levels_at_gamma_ev": 4.708, "failures": [], "structure_from_the_learned_potential": {"cubic_cell_side_angstrom": 10.395, "positions_angstrom": {"Al": [[7.334, 3.018, 1.861], [6.448, 8.224, 0.049], [1.424, 9.046, 0.656], [9.959, 2.081, 1.656], [8.816, 1.596, 4.413], [6.745, 3.544, 7.836], [10.266, 6.765, 10.136], [2.152, 1.323, 9.95], [3.883, 7.919, 1.694], [9.051, 4.227, 9.988], [0.249, 4.917, 5.532], [1.392, 0.477, 3.382], [7.421, 6.822, 8.528], [1.435, 2.787, 4.463], [5.07, 0.426, 0.699], [0.334, 10.208, 6.34], [3.851, 5.743, 3.6], [9.702, 7.625, 6.544], [9.338, 9.317, 9.136], [7.367, 0.001, 2.156]], "N": [[7.513, 0.23, 3.971], [7.393, 2.834, 3.743], [9.024, 3.788, 1.43], [0.002, 1.756, 3.494], [5.742, 1.199, 2.235], [1.783, 9.959, 5.117], [0.711, 6.541, 6.217], [4.871, 9.007, 0.526], [4.186, 0.017, 7.872], [7.949, 2.953, 9.199], [0.527, 3.334, 6.376], [2.899, 2.386, 5.925], [1.391, 9.376, 2.413], [5.106, 1.573, 5.015], [4.138, 3.984, 3.864], [6.357, 0.615, 9.805], [8.286, 1.291, 1.216], [9.173, 0.815, 6.054]], "O": [[9.627, 7.401, 2.903], [6.463, 6.437, 0.244], [8.009, 7.479, 6.903], [7.117, 7.919, 4.203], [0.52, 5.707, 0.963], [3.009, 7.546, 7.5], [5.031, 6.499, 4.81], [1.138, 6.487, 8.97], [5.275, 4.119, 6.228], [4.232, 5.24, 9.788], [10.252, 8.5, 0.026], [9.068, 0.64, 9.076], [7.667, 5.893, 2.706], [2.556, 1.8, 3.313], [9.697, 8.768, 5.199], [6.848, 0.216, 7.257], [1.025, 1.094, 7.498], [10.22, 8.959, 7.648], [5.373, 9.129, 5.582], [5.818, 3.935, 1.246], [2.107, 9.969, 9.701], [7.864, 8.401, 9.392], [2.476, 6.831, 3.562], [8.843, 5.963, 9.469], [4.495, 6.173, 1.92], [0.186, 3.813, 9.229], [2.659, 3.892, 1.14], [7.466, 8.624, 1.734], [3.654, 1.411, 0.505], [2.429, 2.699, 8.77], [4.585, 8.568, 3.185], [2.619, 7.75, 0.463], [0.836, 1.561, 0.641], [7.962, 3.385, 6.536], [6.69, 5.3, 7.985], [9.144, 5.277, 4.736], [5.552, 7.674, 8.603], [2.579, 5.027, 7.624], [0.989, 4.433, 3.927], [5.464, 2.391, 8.028]], "Si": [[1.789, 6.455, 7.485], [5.44, 8.035, 4.408], [5.676, 0.814, 8.227], [4.356, 3.096, 5.315], [6.292, 1.479, 3.854], [5.29, 5.402, 0.644], [1.821, 2.533, 7.219], [7.983, 7.468, 2.85], [7.859, 1.394, 9.939]], "Y": [[4.653, 5.862, 7.579], [7.073, 4.783, 4.897]], "Zr": [[3.892, 2.766, 2.126], [7.669, 9.585, 5.828], [1.993, 4.582, 9.81], [9.382, 2.287, 7.506], [9.842, 5.219, 2.669], [3.739, 0.196, 5.867], [3.759, 8.753, 9.053], [1.065, 8.162, 3.978]]}}, "structure_relaxed_by_dft": {"cubic_cell_side_angstrom": 10.381, "positions_angstrom": {"Al": [[7.326, 3.022, 1.864], [6.415, 8.216, 0.02], [1.412, 9.027, 0.656], [9.948, 2.084, 1.666], [8.798, 1.601, 4.42], [6.717, 3.537, 7.803], [10.26, 6.754, 10.113], [2.142, 1.323, 9.93], [3.845, 7.898, 1.717], [9.039, 4.217, 9.965], [0.244, 4.91, 5.51], [1.397, 0.483, 3.384], [7.418, 6.805, 8.529], [1.432, 2.784, 4.475], [5.047, 0.41, 0.707], [0.329, 10.201, 6.341], [3.849, 5.728, 3.594], [9.685, 7.608, 6.527], [9.322, 9.303, 9.123], [7.356, 0.005, 2.151]], "N": [[7.507, 0.223, 3.972], [7.381, 2.829, 3.742], [9.018, 3.787, 1.425], [0.006, 1.762, 3.502], [5.726, 1.191, 2.236], [1.773, 9.95, 5.115], [0.72, 6.541, 6.182], [4.837, 8.98, 0.539], [4.165, 0.013, 7.89], [7.927, 2.946, 9.186], [0.536, 3.331, 6.348], [2.9, 2.379, 5.918], [1.401, 9.371, 2.409], [5.109, 1.553, 5.026], [4.155, 3.972, 3.867], [6.348, 0.595, 9.807], [8.273, 1.309, 1.223], [9.154, 0.817, 6.058]], "O": [[9.615, 7.395, 2.895], [6.462, 6.432, 0.237], [7.994, 7.454, 6.893], [7.112, 7.893, 4.2], [0.53, 5.688, 0.942], [3.008, 7.548, 7.462], [5.022, 6.483, 4.826], [1.136, 6.481, 8.937], [5.287, 4.096, 6.233], [4.22, 5.253, 9.764], [10.231, 8.482, 0.026], [9.051, 0.636, 9.071], [7.653, 5.881, 2.68], [2.561, 1.803, 3.314], [9.683, 8.762, 5.193], [6.83, 0.212, 7.257], [1.023, 1.101, 7.499], [10.206, 8.939, 7.636], [5.378, 9.113, 5.591], [5.814, 3.931, 1.233], [2.08, 9.955, 9.688], [7.852, 8.388, 9.376], [2.486, 6.836, 3.54], [8.84, 5.951, 9.447], [4.493, 6.16, 1.92], [0.176, 3.806, 9.177], [2.684, 3.909, 1.131], [7.45, 8.615, 1.731], [3.64, 1.401, 0.5], [2.432, 2.705, 8.764], [4.585, 8.551, 3.19], [2.595, 7.718, 0.466], [0.838, 1.6, 0.638], [7.959, 3.387, 6.519], [6.68, 5.291, 7.987], [9.128, 5.274, 4.717], [5.543, 7.675, 8.606], [2.586, 5.02, 7.588], [1.008, 4.434, 3.913], [5.448, 2.379, 8.034]], "Si": [[1.792, 6.45, 7.453], [5.439, 8.018, 4.414], [5.661, 0.802, 8.233], [4.361, 3.076, 5.315], [6.281, 1.468, 3.852], [5.282, 5.399, 0.636], [1.824, 2.544, 7.208], [7.969, 7.458, 2.832], [7.841, 1.392, 9.935]], "Y": [[4.658, 5.87, 7.543], [7.054, 4.787, 4.869]], "Zr": [[3.9, 2.759, 2.119], [7.665, 9.572, 5.826], [1.997, 4.582, 9.785], [9.372, 2.307, 7.514], [9.847, 5.208, 2.651], [3.735, 0.185, 5.884], [3.728, 8.724, 9.063], [1.059, 8.161, 3.975]]}}, "run_times": ["melt and quench on the learned potential PET-MAD-S 1.6 (with VASP's single points, to correct its pressure), 6 runs (97 to 102 atoms): 4,363 to 7,071 s each on 4 vCPUs (AMD EPYC).", "r²SCAN+rVV10 relaxation in VASP, 6 runs (97 to 102 atoms): 242 to 807 s each on 16 vCPUs (AMD EPYC, Intel Xeon).", "r²SCAN response to a field in VASP, 4 runs (97 to 102 atoms): 809 to 1,840 s each on 16 vCPUs (AMD EPYC, Intel Xeon).", "r²SCAN+rVV10 force constants in VASP, 4 runs (97 to 102 atoms): 469 to 669 s each on 16 vCPUs (AMD EPYC).", "r²SCAN+rVV10 elastic constants in VASP, 6 runs (97 to 102 atoms): 725 to 1,243 s each on 16 vCPUs (AMD EPYC, Intel Xeon).", "HSE06 levels in VASP, 4 runs (97 to 102 atoms): 108 to 189 s each on 16 vCPUs (AMD EPYC, Intel Xeon).", "r²SCAN optical spectrum in VASP, 4 runs (97 to 102 atoms): 362 to 618 s each on 16 vCPUs (AMD EPYC)."]}